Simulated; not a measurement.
{"formula": "Sr4Au2N", "space_group": "I4/mmm", "property": "orbital make-up of the electronic states", "method": {"name": "r²SCAN, with Löwdin's projections of the states", "program": "our DFT code", "known_error": "In our tests on 61 crystals, our DFT code and VASP agreed within 0.05 eV on a centre and 1 point on a share nine times in ten, but another choice of orbitals often changes a share by 10 to 60% of itself, and typically moves a centre by 0.1 eV, or by 0.3 for an early metal's d and 0.7 for a metal's p."}, "notes": ["Our DFT code projects the states on free atoms' orbitals, made orthogonal by Löwdin's method, and our own script averages over energy, so counts and shares are approximate.", "A shell's centre is the mean energy of the middle 80% of its filled states, over all its element's atoms, and its marks are the means around their 10% and 90% points. Its count includes its share of the bonds, so a formally empty shell has one too.", "What a shell has below the lowest energy that is counted, as in the 2s bands of N, O and F, is left out, so its count can be short.", "Energies are from the Fermi level, and states are counted down to −12 eV. A shell may have gaps between its marks, so its centre is a mean and needn't be a level. Weight in a distant band can pull a mark far out, and the centre too.", "Densities of states are of both spins, and are converged to about 5%, except beside narrow peaks and in dips. Those at the Fermi level are averaged over about 0.1 eV, so beside a steep edge they take in its tail.", "The empty d shell of Sr is projected on for the shares, and not for the counts.", "The d shell of Sr is wide enough to take in part of the neighbours' states, so its weight at the Fermi level can be too high.", "These states are calculated without spin–orbit coupling, which would split Au 5d."], "caution": "Some of these results are doubtful; see the notes after them.", "values": {"filled_shells": {"Au 5d": {"electrons_per_atom": 9.9, "centre_eV": -4.44, "lower_mark_eV": -4.6, "upper_mark_eV": -4.3}, "N 2p": {"electrons_per_atom": 4.9, "centre_eV": -1.63, "lower_mark_eV": -2.3, "upper_mark_eV": -0.7}}, "states_at_the_fermi_level_per_eV_per_atom": 0.42, "mean_states_per_eV_per_atom_in_ranges_from_the_fermi_level": {"−1.5 to 0 eV": 0.46, "−0.3 to 0 eV": 0.6, "0 to 0.3 eV": 0.31, "0 to 1.5 eV": 0.63}, "shares_at_the_fermi_level_percent": {"Sr 4d": 53, "N 2p": 6, "Au 5d": 1, "the rest": 40}, "states_at_the_fermi_level_per_eV_per_atom_of_its_element": {"Sr 4d": 0.39, "Au 5d": 0.02, "N 2p": 0.18}}, "structure": {"cell": {"a": 5.101, "c": 15.848}, "sites": [["Sr", "4c", 0, 0.5, 0], ["Sr", "4e", 0, 0, 0.1659], ["Au", "4e", 0, 0, 0.3662], ["N", "2a", 0, 0, 0]], "relaxed_in": "r²SCAN", "starting_structure": "a calculated one from the Alexandria database"}, "ground_state": {"method": "r²SCAN", "program": "our DFT code", "energy_above_hull_meV_per_atom": 72, "magnetic_order": "none"}, "notes_on_the_results": {"notes": ["Within 1.5 eV of the Fermi level the density of states, per eV and atom and averaged over about 0.1 eV, is highest (1.36) at +0.95 eV. It stays above half of that from +0.63 to +1.23 eV. Within 1.5 eV of the Fermi level it is lowest (0.18) at the upper end of that range.", "The rest of the states lies in shells that aren't named, such as most elements' outer s, or in no orbital, as between the atoms. At the Fermi level it is so large that the named shells are a poor description. Most metals' empty p shells aren't projected on, so their neighbours' counts and shares take in part of that weight."]}, "run_times": {"this_property": ["Our DFT code, r²SCAN single point with density of states, 2 runs (7 atoms, 8×8×8 k-mesh, 14×14×14 k-mesh for the density of states): 18 to 21 s each on 16 vCPUs (AMD EPYC).", "Of these, the runs added for the analysis of the shells (methods run: r²SCAN) used 4.8 vCPU-minutes.", "Of these, the runs added for the analysis of the Fermi level (methods run: r²SCAN) used 5.6 vCPU-minutes.", "A calculation may also rest on runs that weren't added for it."]}}